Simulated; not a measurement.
{"formula": "Ni2CrO2(BO3)", "space_group": "Pbam", "property": "Bader charges", "method": {"name": "r²SCAN+U (U = 2.4 eV on Ni and 1 eV on Cr), with Bader's analysis of the density", "program": "our DFT code", "known_error": "In our tests on over 100 crystals, our DFT code's and VASP's mean charges of an element differed by 0.01 e in the median, and by about 0.3 e at most, in perchlorates, where our DFT code's match a calculation with all the electrons."}, "notes": ["Sites are numbered by element in the order of the structure's list, and are given only where an element's atoms differ by 0.05 e or more.", "A Bader charge is not an oxidation state: in a salt it's usually smaller, and in an alloy it also counts how the atoms share the space.", "Our own script averages the atoms' charges, and gives any maximum of the density on a bond between two like atoms of a non-metal or metalloid to those atoms.", "The remaining notes are on the crystal's structure and ground state.", "In our tests on oxides, the gap in r²SCAN with a U missed measured ones by 0.5 eV on average, and was about as often too wide as too narrow.", "r²SCAN+U can choose the wrong magnetic order, or give one to a crystal that really has none."], "values": {"mean_charges_e": {"Ni": 1.35, "Cr": 1.87, "B": 2.41, "O": -1.39}, "charges_of_unlike_sites_e": {"O1": -1.23, "O2": -1.28, "O3": -1.49, "O4": -1.48, "O5": -1.48}, "mean_basin_volumes_Å3": {"Ni": 8.6, "Cr": 7.7, "B": 1.6, "O": 11.4}}, "structure": {"cell": {"a": 9.227, "b": 12.109, "c": 2.991}, "sites": [["Ni", "2a", 0, 0, 0], ["Ni", "2d", 0, 0.5, 0.5], ["Ni", "4g", -0.0004, 0.2811, 0], ["Cr", "4h", 0.2408, 0.1138, 0.5], ["B", "4h", 0.2294, 0.8608, 0.5], ["O", "4g", 0.1099, 0.1431, 0], ["O", "4g", 0.1192, 0.577, 0], ["O", "4h", 0.1222, 0.3593, 0.5], ["O", "4h", 0.1525, 0.9591, 0.5], ["O", "4h", 0.1548, 0.762, 0.5]], "relaxed_in": "r²SCAN+U (U = 2.4 eV on Ni and 1 eV on Cr)", "starting_structure": "a calculated one from the Materials Project"}, "ground_state": {"method": "r²SCAN+U", "program": "our DFT code", "energy_above_hull_meV_per_atom": 0, "magnetic_order": "antiferromagnetic"}, "run_times": {"this_property": ["Our DFT code, r²SCAN+U single point with Bader charges (36 atoms, 108 k-points, spin-polarised): 95 s on 16 vCPUs (AMD EPYC)."]}}